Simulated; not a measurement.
{"formula": "ZrRhP", "space_group": "Pnma", "property": "orbital make-up of the electronic states", "method": {"name": "r²SCAN, with Löwdin's projections of the states", "program": "our DFT code", "known_error": "In our tests on 61 crystals, our DFT code and VASP agreed within 0.05 eV on a centre and 1 point on a share nine times in ten, but another choice of orbitals often changes a share by 10 to 60% of itself, and typically moves a centre by 0.1 eV, or by 0.3 for an early metal's d and 0.7 for a metal's p."}, "notes": ["Our DFT code projects the states on free atoms' orbitals, made orthogonal by Löwdin's method, and our own script averages over energy, so counts and shares are approximate.", "A shell's centre is the mean energy of the middle 80% of its filled states, over all its element's atoms, and its marks are the means around their 10% and 90% points. Its count includes its share of the bonds, so a formally empty shell has one too.", "Energies are from the Fermi level, and states are counted down to −12 eV, or −17 for Zr 4d and P 3p. A shell may have gaps between its marks, so its centre is a mean and needn't be a level. Weight in a distant band can pull a mark far out, and the centre too.", "Densities of states are of both spins, and are converged to about 5%, except beside narrow peaks and in dips. Those at the Fermi level are averaged over about 0.1 eV, so beside a steep edge they take in its tail.", "The rest of the states lies in shells that aren't named, such as most elements' outer s, or in no orbital, as between the atoms. Most metals' empty p shells aren't projected on, so their neighbours' counts and shares take in part of that weight."], "caution": "The crystal's structure or ground state is in some doubt; see the notes after the results.", "structure": {"cell": {"a": 6.517, "b": 3.799, "c": 7.407}, "sites": [["Zr", "4c", 0.0267, 0.25, 0.1807], ["Rh", "4c", 0.1436, 0.25, 0.5626], ["P", "4c", 0.2604, 0.25, 0.878]], "relaxed_in": "r²SCAN", "starting_structure": "a calculated one from the Materials Project"}, "values": {"filled_shells": {"Zr 4d": {"electrons_per_atom": 3.1, "centre_eV": -2.96, "lower_mark_eV": -7.7, "upper_mark_eV": -0.6}, "Rh 4d": {"electrons_per_atom": 8.3, "centre_eV": -3.2, "lower_mark_eV": -5.8, "upper_mark_eV": -1.1}, "P 3p": {"electrons_per_atom": 3.6, "centre_eV": -4.89, "lower_mark_eV": -6.6, "upper_mark_eV": -1.6}}, "states_at_the_fermi_level_per_eV_per_atom": 0.077, "mean_states_per_eV_per_atom_in_ranges_from_the_fermi_level": {"−1.5 to 0 eV": 0.57, "−0.3 to 0 eV": 0.38, "0 to 0.3 eV": 0.055, "0 to 1.5 eV": 0.43}, "shares_at_the_fermi_level_percent": {"Rh 4d": 42, "Zr 4d": 41, "P 3p": 12, "the rest": 5}, "states_at_the_fermi_level_per_eV_per_atom_of_its_element": {"Zr 4d": 0.096, "Rh 4d": 0.097, "P 3p": 0.027}}, "ground_state": {"method": "r²SCAN", "program": "our DFT code", "energy_above_hull_meV_per_atom": 0, "magnetic_order": "none"}, "notes_on_the_results": {"notes": ["Within 1.5 eV of the Fermi level the density of states, per eV and atom and averaged over about 0.1 eV, is highest (0.78) at −0.80 eV. Within 1.5 eV of the Fermi level it is lowest (0.046) at +0.10 eV.", "The remaining notes are on the crystal's structure and ground state.", "The ground state's bands, in r²SCAN, touch or overlap only slightly, and that functional can close a real gap."]}, "run_times": {"this_property": ["Our DFT code, r²SCAN single point with density of states (12 atoms, 270 k-points, 1,530-point k-mesh for the density of states): 29 s on 16 vCPUs (AMD EPYC)."]}}